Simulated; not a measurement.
{"formula": "ScRh3Sn2", "space_group": "P-3m1", "property": "electric field gradients and quadrupole couplings", "method": {"name": "r²SCAN", "program": "dft", "known_error": "In our tests on 74 crystals, 83 quadrupole couplings of various elements lay typically 10% from the measured ones, and within 25% four times in five, though small ones can be far off."}, "notes": ["The gradients are for atoms at rest. Vzz is the tensor's principal value of largest size. A coupling is the size of eQVzz/h, for the isotope's tabulated quadrupole moment Q (Stone, IAEA, INDC(NDS)-0833, 2021). A site's number counts its element's sites in the structure's order.", "Spin–orbit coupling is left out, which can move the gradients at and beside Sn. In our tests it moved some heavy elements' by next to nothing, and Bi's in Bi₂Se₃ by over half."], "caution": "Some of these results are doubtful; see the notes after them.", "values": {"sites": {"Sc": {"Vzz_1e21_V_per_m2": -2.0, "asymmetry": 0.0, "Vzz_axis": "along c (towards a neighbouring Rh)", "isotope": "45Sc", "quadrupole_coupling_size_MHz": 10.7, "highest_NQR_line_MHz": 2.28}, "Rh1": {"Vzz_1e21_V_per_m2": 5.67, "asymmetry": 0.0}, "Rh2": {"Vzz_1e21_V_per_m2": 3.01, "asymmetry": 0.0}, "Sn": {"Vzz_1e21_V_per_m2": 6.34, "asymmetry": 0.0}}}, "structure": {"cell": {"a": 4.563, "c": 5.559}, "sites": [["Sc", "1a", 0, 0, 0], ["Rh", "1b", 0, 0, 0.5], ["Rh", "2d", "1/3", "2/3", 0.2143], ["Sn", "2d", "1/3", "2/3", 0.6976]], "relaxed_in": "r²SCAN", "starting_structure": "a calculated one from the Alexandria database"}, "ground_state": {"method": "r²SCAN", "program": "dft", "energy_above_hull_meV_per_atom": 60, "magnetic_order": "none"}, "notes_on_the_results": {"notes": ["At Rh1, Rh2 and Sn, a coarser mesh of k-points may change the gradient by up to a quarter, or by 0.04 × 10²¹ V/m² where it is small."]}, "run_times": {"this_property": ["r²SCAN single point with electric field gradients (6 atoms, 3,888 k-points): 14 s on 16 vCPUs (AMD EPYC).", "r²SCAN single point with electric field gradients (6 atoms, 2,304 k-points): 19 s on 4 vCPUs (AMD EPYC).", "Together these used 5.0 vCPU-minutes."]}}